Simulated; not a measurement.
{"formula": "Zr2TaNi", "space_group": "P4/mmm", "property": "electric field gradients and quadrupole couplings", "method": {"name": "r²SCAN", "program": "our DFT code", "known_error": "In our tests on 74 crystals, 83 quadrupole couplings of various elements lay typically 10% from the measured ones, and within 25% four times in five, though small ones can be far off."}, "notes": ["The gradients are for atoms at rest. Vzz is the tensor's principal value of largest size. A coupling is the size of eQVzz/h, for the isotope's tabulated quadrupole moment Q (Stone, IAEA, INDC(NDS)-0833, 2021).", "Spin–orbit coupling is left out, which can move the gradients at and beside Ta. In our tests it moved some heavy elements' by next to nothing, and Bi's in Bi₂Se₃ by over half.", "The gradient at Ni is less sure than the known error says. In our repeats of gradients over 0.3 × 10²¹ V/m² that passed our other checks, our DFT code's and VASP's sizes differed by over a quarter at 17 of 48 sites of Ni and 12 of 44 of Ir, against 4% of all others."], "caution": "Some of these results are doubtful; see the notes after them.", "values": {"sites": {"Zr": {"Vzz_1e21_V_per_m2": -2.56, "asymmetry": 0.0, "isotope": "91Zr", "quadrupole_coupling_size_MHz": 10.9, "highest_NQR_line_MHz": 3.27}, "Ta": {"Vzz_1e21_V_per_m2": 0.67, "asymmetry": 0.0, "isotope": "181Ta", "quadrupole_coupling_size_MHz": 51.2, "highest_NQR_line_MHz": 11.0}, "Ni": {"Vzz_1e21_V_per_m2": -1.87, "asymmetry": 0.0, "Vzz_axis": "along c", "isotope": "61Ni", "quadrupole_coupling_size_MHz": 7.32, "highest_NQR_line_MHz": 3.66}}}, "structure": {"cell": {"a": 3.109, "c": 7.621}, "sites": [["Zr", "2g", 0, 0, 0.2778], ["Ta", "1c", 0.5, 0.5, 0], ["Ni", "1d", 0.5, 0.5, 0.5]], "relaxed_in": "r²SCAN", "starting_structure": "a calculated one from the Alexandria database"}, "ground_state": {"method": "r²SCAN", "program": "our DFT code", "energy_above_hull_meV_per_atom": 129, "magnetic_order": "none"}, "notes_on_the_results": {"notes": ["By Löwdin's projections, Ni's d orbitals hold 8.86 electrons, and dxy + dx²−y² − (dxz + dyz)/2 − dz² is −0.02, with z along the axis of Vzz. These counts move charge from anions to cations, so they compare only between sites with like neighbours, and to about 0.03 electron. A positive imbalance makes Vzz more positive, but uneven p orbitals, which aren't counted, often outweigh it.", "At Zr and Ta, a coarser mesh of k-points may change the gradient by up to a quarter, or by 0.04 × 10²¹ V/m² where it is small."]}, "run_times": {"this_property": ["Our DFT code, r²SCAN single point with electric field gradients (4 atoms, 13,520 k-points): 33 s on 16 vCPUs (Intel Xeon).", "Our DFT code, r²SCAN single point with electric field gradients (4 atoms, 5,408 k-points): 48 s on 4 vCPUs (Intel Xeon).", "Our DFT code, r²SCAN single point (4 atoms, 2,700 k-points): 28 s on 4 vCPUs (Intel Xeon).", "Together these used 14 vCPU-minutes."]}}